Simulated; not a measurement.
{"formula": "Ni5Cu6Zn", "space_group": "Cmmm", "property": "electric field gradients and quadrupole couplings", "method": {"name": "r²SCAN", "program": "our DFT code", "known_error": "In our tests on 74 crystals, 83 quadrupole couplings of various elements lay typically 10% from the measured ones, and within 25% four times in five, though small ones can be far off."}, "notes": ["The gradients are for atoms at rest. Vzz is the tensor's principal value of largest size. A coupling is the size of eQVzz/h, for the isotope's tabulated quadrupole moment Q (Stone, IAEA, INDC(NDS)-0833, 2021). A site's number counts its element's sites in the structure's order."], "caution": "Some of these results are doubtful; see the notes after them.", "values": {"sites": {"Ni1": {"Vzz_1e21_V_per_m2": 1.26, "asymmetry": 0.14, "isotope": "61Ni", "quadrupole_coupling_size_MHz": 4.93, "highest_NQR_line_MHz": 2.47}, "Ni2": {"Vzz_1e21_V_per_m2": null}, "Ni3": {"Vzz_1e21_V_per_m2": -0.58, "asymmetry": 0.45, "isotope": "61Ni", "quadrupole_coupling_size_MHz": 2.27, "highest_NQR_line_MHz": 1.17}, "Cu1": {"Vzz_1e21_V_per_m2": -1.27, "asymmetry": 0.97, "Vzz_axis": "along b", "isotope": "63Cu", "quadrupole_coupling_size_MHz": 6.76, "highest_NQR_line_MHz": 3.87}, "Cu2": {"Vzz_1e21_V_per_m2": 0.97, "asymmetry": 0.3, "Vzz_axis": "along its bonds to Ni and Zn", "isotope": "63Cu", "quadrupole_coupling_size_MHz": 5.15, "highest_NQR_line_MHz": 2.61}, "Zn": {"Vzz_1e21_V_per_m2": -0.29, "asymmetry": 0.11, "isotope": "67Zn", "quadrupole_coupling_size_MHz": 0.864, "highest_NQR_line_MHz": 0.259}}}, "structure": {"cell": {"a": 3.971, "b": 11.913, "c": 5.631}, "sites": [["Ni", "2a", 0, 0, 0], ["Ni", "4i", 0, 0.3338, 0], ["Ni", "4j", 0, 0.3332, 0.5], ["Cu", "4l", 0, 0.5, 0.2451], ["Cu", "8n", 0, 0.1684, 0.2474], ["Zn", "2d", 0, 0, 0.5]], "relaxed_in": "r²SCAN", "starting_structure": "a calculated one from the Alexandria database"}, "ground_state": {"method": "r²SCAN", "program": "our DFT code", "energy_above_hull_meV_per_atom": 88, "magnetic_order": "none"}, "notes_on_the_results": {"notes": ["In 10²¹ V/m², Vzz comes out as +0.14 (asymmetry 0.07) at Ni2. That isn't given as a value, since it changes much with the k-points.", "By Löwdin's projections, Cu1's d orbitals hold 9.77 electrons, and dxy + dx²−y² − (dxz + dyz)/2 − dz² is +0.01, with z along the axis of Vzz; Cu2's d orbitals hold 9.76 electrons, and dxy + dx²−y² − (dxz + dyz)/2 − dz² is −0.01, with z along the axis of Vzz. These counts move charge from anions to cations, so they compare only between sites with like neighbours, and to about 0.03 electron. A positive imbalance makes Vzz more positive, but uneven p orbitals, which aren't counted, often outweigh it.", "The gradient at Ni1 and Ni3 is less sure than the known error says. In our repeats of gradients over 0.3 × 10²¹ V/m² that passed our other checks, our DFT code's and VASP's sizes differed by over a quarter at 17 of 48 sites of Ni and 12 of 44 of Ir, against 4% of all others.", "At Ni1, Ni3 and Zn, a coarser mesh of k-points may change the gradient by up to a quarter, or by 0.04 × 10²¹ V/m² where it is small.", "Where the asymmetry is near 1, Vzz's sign and axis say little.", "The remaining notes are on the crystal's structure and ground state.", "Started from a learned potential's guess instead, DFT relaxes the crystal into another form, with space group Cmmm and 11.07 Å³ per atom, which is 32 meV per atom lower, and which the energy above the hull doesn't count."]}, "run_times": {"this_property": ["Our DFT code, r²SCAN single point with electric field gradients (12 atoms, 1,440 k-points): 59 s on 16 vCPUs (Intel Xeon).", "Our DFT code, r²SCAN single point with electric field gradients (12 atoms, 648 k-points): 1.9 min on 4 vCPUs (Intel Xeon).", "Our DFT code, r²SCAN single point (12 atoms, 648 k-points): 1.8 min on 4 vCPUs (Intel Xeon).", "Together these used 31 vCPU-minutes."]}}